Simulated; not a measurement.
{"material": "amorphous Si₁O₁.₇₁N₀.₁₉ on In₂AsP", "family": "amorphous insulators on silicon, germanium and other cubic channels", "design": {"channel": "In2AsP", "host": "Si", "guest": null, "share": 0.5, "nitrogen": 0.1}, "what": "one periodic stack of amorphous Si₁O₁.₇₁N₀.₁₉ and In₂AsP(001), with two interfaces", "formula": "In48As20N12O110P20Si58", "method": "A stack is periodic, with two abrupt interfaces on In₂AsP(001), and has no native oxide, interlayer, hydrogen or fixed charge. Both of the channel's faces end in In. The insulator has just enough extra anions to take the electrons of the faces' cut bonds. The channel is an unstrained, ordered cell of eight atoms, and not a random alloy. The insulator was melted and quenched between the faces by the learned potential PET-MAD, with every mass set to 25 u, under restraints that keep the channel whole, its back bonds free of anions, the anions apart and the film unpolarised. Then r²SCAN relaxed it for up to about eight steps at one k-point, with the channel's inner planes held, and lined up the two sides by the potentials at their atoms. The insulator's edges are medians over 6 cells of the glass alone, which PET-MAD quenched and r²SCAN relaxed. They are from PBE0 with 1/ε∞ of exact exchange, in one snapshot of PET-MAD's zero-point and 300 K vibrations. The channel's edges are HSE06's at r²SCAN's lattice, with the valence edge raised as spin–orbit coupling raises r²SCAN's. The code is our DFT code, but for the channel's lattice and spin–orbit shift and the glass's ε∞, which are VASP's.", "check_against_measurements": {"summary": "This method failed its check, against internal photoemission from one group on 12 channels and photoemission from seven groups on silicon. Between channels, a change in the insulator's conduction edge over the channel's valence edge was 0.68 eV off (root mean square), where 0.5 was allowed and predicting no change gives 0.70. A change of insulator was 0.69 eV off for electrons, against 0.64, and 0.87 for holes, against 0.92. Without silica, both were about twice as far off as predicting no change. Against internal photoemission, the conduction edges of insulators other than silica lay 0.5 eV too low on silicon, on average, and 0.5 eV too high on germanium. Barriers for holes were 0.7 eV too high on average, and Al₂O₃'s and HfO₂'s on silicon 0.9 to 2.3 eV too high. Nine of the alloy channels weren't compared, SiGe among them. The channel's gap, which the barrier for electrons subtracts, is unchecked, as are the density, the permittivity and the bonds.", "properties": {}}, "caveats": ["The potential feels no long-range field, and it sets where the ions near the interface end up, and so the interface's dipole. Melting eight pairs again in r²SCAN moved their mean barriers by up to 0.7 eV, and the standard errors leave that out.", "A stack has a gap if r²SCAN gives it over 0.3 eV at its one k-point. The others are averaged in, and the mean is unsound if they are the majority.", "By our own rule, a cell is partly crystallised if its cations' strongest Bragg peak is over half a perfect crystal's. Glassy ones have 0.15 to 0.4 of it, and some lie between.", "The hybrid's gaps of these glasses can miss those of real films by about 2 eV either way. Silica's is 9.9 eV against a measured 8.9 (Afanas'ev and Stesmans, 2000)."], "this_stack": {"electron_barrier_ev": 4.998, "hole_barrier_ev": 2.805, "r2scan_gap_at_one_k_point_ev": 0.334}, "mean_of_all_stacks": {"electron_barrier_ev": 4.874, "hole_barrier_ev": 2.929, "percent_with_a_gap": 50.0}, "partly_crystallised": false, "strongest_bragg_peak_of_the_cations": 0.302, "mean_atom_of_the_channel_faces": {"bonds_to_insulator_anions": 2.25, "bonds_to_insulator_cations": 0.25, "bonds_along_the_face": 0.0, "share_with_under_four_bonds": 0.0}, "largest_force_left_ev_angstrom": 0.06, "quench_ps": 13.8, "structure_from_learned_potential": {"lattice_angstrom": [[12.012, 0.0, 0.0], [0.0, 12.012, 0.0], [0.0, 0.0, 33.278]], "sites_fractional": [["In", 0.9197, 0.0133, 0.4926], ["In", 0.2531, 0.2977, 0.4405], ["In", 0.9796, 0.4992, 0.4607], ["In", 0.2569, 0.7592, 0.4384], ["In", 0.5015, 0.982, 0.4244], ["In", 0.7603, 0.2739, 0.4429], ["In", 0.4897, 0.5021, 0.4472], ["In", 0.7421, 0.6943, 0.4663], ["P", 0.1075, 0.3927, 0.4014], ["As", 0.3753, 0.1412, 0.4017], ["P", 0.1096, 0.8869, 0.4122], ["As", 0.3773, 0.6233, 0.398], ["P", 0.6178, 0.379, 0.4025], ["As", 0.8861, 0.1146, 0.4151], ["P", 0.6489, 0.8548, 0.4047], ["As", 0.8766, 0.6292, 0.409], ["In", 0.0042, 0.2444, 0.3626], ["In", 0.2376, 0.9972, 0.3631], ["In", 0.01, 0.7562, 0.3629], ["In", 0.2405, 0.4983, 0.3578], ["In", 0.5093, 0.2525, 0.3569], ["In", 0.7543, 0.0024, 0.3632], ["In", 0.5129, 0.7548, 0.3583], ["In", 0.7493, 0.5063, 0.3612], ["P", 0.125, 0.125, 0.3158], ["As", 0.375, 0.375, 0.3158], ["P", 0.125, 0.625, 0.3158], ["As", 0.375, 0.875, 0.3158], ["P", 0.625, 0.125, 0.3158], ["As", 0.875, 0.375, 0.3158], ["P", 0.625, 0.625, 0.3158], ["As", 0.875, 0.875, 0.3158], ["In", 0.004, 0.0, 0.2707], ["In", 0.246, 0.25, 0.2707], ["In", 0.004, 0.5, 0.2707], ["In", 0.246, 0.75, 0.2707], ["In", 0.504, 0.0, 0.2707], ["In", 0.746, 0.25, 0.2707], ["In", 0.504, 0.5, 0.2707], ["In", 0.746, 0.75, 0.2707], ["P", 0.125, 0.375, 0.2256], ["As", 0.375, 0.125, 0.2256], ["P", 0.125, 0.875, 0.2256], ["As", 0.375, 0.625, 0.2256], ["P", 0.625, 0.375, 0.2256], ["As", 0.875, 0.125, 0.2256], ["P", 0.625, 0.875, 0.2256], ["As", 0.875, 0.625, 0.2256], ["In", 0.004, 0.25, 0.1805], ["In", 0.246, 0.0, 0.1805], ["In", 0.004, 0.75, 0.1805], ["In", 0.246, 0.5, 0.1805], ["In", 0.504, 0.25, 0.1805], ["In", 0.746, 0.0, 0.1805], ["In", 0.504, 0.75, 0.1805], ["In", 0.746, 0.5, 0.1805], ["P", 0.125, 0.125, 0.1354], ["As", 0.375, 0.375, 0.1354], ["P", 0.125, 0.625, 0.1354], ["As", 0.375, 0.875, 0.1354], ["P", 0.625, 0.125, 0.1354], ["As", 0.875, 0.375, 0.1354], ["P", 0.625, 0.625, 0.1354], ["As", 0.875, 0.875, 0.1354], ["In", 0.0045, 0.0022, 0.0915], ["In", 0.2504, 0.2467, 0.0925], ["In", 0.0041, 0.5017, 0.0898], ["In", 0.2348, 0.7596, 0.0931], ["In", 0.4984, 0.0074, 0.0923], ["In", 0.7467, 0.2516, 0.0924], ["In", 0.5142, 0.4947, 0.0891], ["In", 0.7528, 0.7394, 0.0928], ["P", 0.1293, 0.3701, 0.0481], ["As", 0.3851, 0.138, 0.0446], ["P", 0.1245, 0.8846, 0.0428], ["As", 0.3766, 0.6396, 0.0564], ["P", 0.6438, 0.3724, 0.0431], ["As", 0.8819, 0.1357, 0.0474], ["P", 0.6319, 0.8769, 0.0562], ["As", 0.8771, 0.6267, 0.042], ["In", 0.005, 0.2606, 0.0009], ["In", 0.23, 0.0353, 0.0044], ["In", 0.9834, 0.7801, 0.0006], ["In", 0.28, 0.488, 0.017], ["In", 0.5318, 0.2438, 0.9959], ["In", 0.7518, 0.9945, 0.0142], ["In", 0.4937, 0.7751, 0.0142], ["In", 0.762, 0.4914, 0.9943], ["O", 0.6745, 0.2194, 0.7767], ["O", 0.3859, 0.9956, 0.6386], ["Si", 0.3201, 0.2154, 0.699], ["O", 0.3881, 0.4398, 0.6744], ["Si", 0.0966, 0.6877, 0.8387], ["O", 0.9395, 0.0695, 0.9228], ["Si", 0.4584, 0.1092, 0.6318], ["N", 0.1882, 0.0741, 0.6125], ["O", 0.0549, 0.623, 0.7316], ["N", 0.5396, 0.3195, 0.9362], ["O", 0.5979, 0.5732, 0.6997], ["O", 0.7568, 0.9558, 0.4886], ["O", 0.3548, 0.4805, 0.8214], ["Si", 0.9704, 0.8295, 0.5649], ["O", 0.0493, 0.0966, 0.721], ["O", 0.074, 0.744, 0.5769], ["O", 0.8853, 0.3862, 0.554], ["N", 0.5007, 0.0373, 0.9127], ["Si", 0.2395, 0.482, 0.8446], ["O", 0.8654, 0.7693, 0.5865], ["O", 0.216, 0.2401, 0.6684], ["O", 0.8962, 0.5742, 0.6271], ["Si", 0.0728, 0.4911, 0.7232], ["O", 0.1328, 0.5653, 0.4753], ["Si", 0.4653, 0.1103, 0.8684], ["O", 0.3827, 0.8784, 0.4581], ["O", 0.0046, 0.4229, 0.7583], ["Si", 0.6793, 0.8129, 0.8984], ["O", 0.8849, 0.5163, 0.9044], ["O", 0.1751, 0.318, 0.5978], ["O", 0.4991, 0.5524, 0.6149], ["Si", 0.2316, 0.1265, 0.5091], ["O", 0.6293, 0.0761, 0.98], ["Si", 0.6299, 0.6846, 0.8258], ["O", 0.3405, 0.1642, 0.8683], ["Si", 0.1901, 0.0277, 0.8069], ["Si", 0.6334, 0.5424, 0.6089], ["O", 0.2733, 0.5198, 0.6179], ["Si", 0.7656, 0.1369, 0.7961], ["O", 0.5085, 0.7458, 0.7316], ["Si", 0.7854, 0.4652, 0.5326], ["O", 0.171, 0.771, 0.8672], ["Si", 0.1238, 0.008, 0.5733], ["O", 0.9862, 0.6726, 0.8669], ["O", 0.5764, 0.9005, 0.7765], ["O", 0.6825, 0.7354, 0.5229], ["Si", 0.8982, 0.4708, 0.6589], ["Si", 0.6738, 0.4656, 0.6886], ["O", 0.0051, 0.9517, 0.5856], ["O", 0.0534, 0.7461, 0.7982], ["O", 0.7184, 0.3514, 0.8766], ["O", 0.5893, 0.7369, 0.923], ["N", 0.6356, 0.8203, 0.8498], ["Si", 0.952, 0.41, 0.9235], ["O", 0.708, 0.8371, 0.7169], ["O", 0.3315, 0.8756, 0.9071], ["Si", 0.3795, 0.7041, 0.5388], ["Si", 0.688, 0.1179, 0.5966], ["O", 0.5923, 0.0897, 0.6298], ["N", 0.7227, 0.9404, 0.9195], ["Si", 0.2174, 0.2164, 0.8587], ["O", 0.8496, 0.5524, 0.5035], ["O", 0.9013, 0.4113, 0.8309], ["Si", 0.4667, 0.5117, 0.7948], ["O", 0.2241, 0.8439, 0.6283], ["O", 0.8576, 0.0957, 0.7637], ["N", 0.7404, 0.3398, 0.506], ["O", 0.4112, 0.8332, 0.5345], ["O", 0.085, 0.4234, 0.9262], ["O", 0.2283, 0.9709, 0.8476], ["O", 0.1478, 0.5676, 0.8245], ["N", 0.412, 0.5403, 0.7467], ["O", 0.5843, 0.6408, 0.9941], ["Si", 0.1696, 0.0339, 0.726], ["Si", 0.6559, 0.3528, 0.7654], ["O", 0.7816, 0.4066, 0.7693], ["N", 0.6926, 0.5371, 0.9381], ["O", 0.9282, 0.8718, 0.897], ["Si", 0.4781, 0.6265, 0.7127], ["O", 0.3795, 0.3745, 0.5783], ["O", 0.655, 0.1478, 0.4975], ["O", 0.4291, 0.1647, 0.588], ["O", 0.8056, 0.4985, 0.6936], ["N", 0.6137, 0.5696, 0.4795], ["O", 0.4674, 0.5439, 0.9341], ["N", 0.6766, 0.5212, 0.5598], ["Si", 0.8407, 0.3147, 0.8569], ["O", 0.489, 0.6338, 0.5457], ["O", 0.9922, 0.7072, 0.946], ["O", 0.9467, 0.3326, 0.4777], ["O", 0.8703, 0.1823, 0.6907], ["Si", 0.9771, 0.687, 0.7637], ["O", 0.8062, 0.139, 0.6181], ["Si", 0.8677, 0.9554, 0.9282], ["O", 0.3286, 0.032, 0.5112], ["O", 0.2409, 0.5435, 0.8883], ["Si", 0.3371, 0.4426, 0.7201], ["Si", 0.4096, 0.93, 0.502], ["O", 0.7019, 0.5973, 0.8549], ["O", 0.6928, 0.1645, 0.9145], ["O", 0.4264, 0.1855, 0.6704], ["O", 0.661, 0.2339, 0.5732], ["O", 0.3962, 0.6474, 0.6738], ["O", 0.1275, 0.9564, 0.9162], ["Si", 0.078, 0.0826, 0.9243], ["O", 0.9073, 0.3855, 0.9699], ["Si", 0.8841, 0.2904, 0.5182], ["O", 0.2138, 0.4802, 0.5428], ["O", 0.0967, 0.1275, 0.9713], ["O", 0.4438, 0.8922, 0.9751], ["O", 0.8685, 0.3505, 0.6397], ["Si", 0.6625, 0.0166, 0.513], ["O", 0.8539, 0.7663, 0.6643], ["O", 0.8813, 0.9636, 0.7004], ["O", 0.509, 0.6293, 0.8183], ["Si", 0.6041, 0.9439, 0.8208], ["Si", 0.6134, 0.6199, 0.5265], ["Si", 0.8389, 0.837, 0.705], ["Si", 0.6221, 0.2727, 0.8975], ["Si", 0.6327, 0.0524, 0.9311], ["O", 0.8988, 0.5944, 0.7861], ["O", 0.1976, 0.9659, 0.6857], ["N", 0.1676, 0.9577, 0.7677], ["Si", 0.4365, 0.4137, 0.9458], ["O", 0.2759, 0.1195, 0.7288], ["Si", 0.578, 0.6153, 0.9468], ["Si", 0.2428, 0.5275, 0.4982], ["O", 0.959, 0.8603, 0.5179], ["O", 0.3268, 0.4392, 0.4748], ["O", 0.2058, 0.3499, 0.8521], ["N", 0.5646, 0.4167, 0.7939], ["O", 0.8929, 0.1605, 0.5262], ["Si", 0.8281, 0.6927, 0.6245], ["O", 0.3094, 0.054, 0.9519], ["O", 0.3084, 0.3856, 0.9314], ["Si", 0.3891, 0.5424, 0.6424], ["Si", 0.7638, 0.5731, 0.8974], ["O", 0.2921, 0.7018, 0.5752], ["Si", 0.9379, 0.7393, 0.9042], ["O", 0.5457, 0.2171, 0.8626], ["O", 0.8764, 0.9141, 0.9759], ["O", 0.2106, 0.5592, 0.9679], ["O", 0.1208, 0.0907, 0.5348], ["O", 0.6627, 0.4428, 0.6403], ["O", 0.6374, 0.3614, 0.7161], ["Si", 0.4062, 0.2611, 0.5549], ["Si", 0.3974, 0.9613, 0.9376], ["O", 0.6965, 0.6583, 0.6226], ["Si", 0.2126, 0.889, 0.8852], ["O", 0.3509, 0.3121, 0.7311], ["O", 0.6811, 0.0211, 0.5617], ["O", 0.2041, 0.4666, 0.7231], ["O", 0.2017, 0.9048, 0.5569], ["O", 0.2961, 0.2323, 0.5289], ["Si", 0.8895, 0.2184, 0.6442], ["Si", 0.2542, 0.4226, 0.5846], ["O", 0.1309, 0.1721, 0.8935], ["Si", 0.1506, 0.2101, 0.6272], ["O", 0.9217, 0.303, 0.8963], ["O", 0.9063, 0.782, 0.7419], ["O", 0.4941, 0.0154, 0.8349], ["O", 0.1843, 0.1601, 0.4666], ["Si", 0.621, 0.7966, 0.75], ["Si", 0.1975, 0.7928, 0.5846], ["Si", 0.2089, 0.4812, 0.9292], ["O", 0.7092, 0.0289, 0.8187], ["O", 0.3124, 0.6506, 0.4999], ["O", 0.6818, 0.7107, 0.7817], ["O", 0.1775, 0.1583, 0.8164], ["O", 0.0177, 0.1984, 0.6315], ["Si", 0.2523, 0.9708, 0.6419], ["O", 0.8316, 0.1999, 0.8327], ["O", 0.4219, 0.4022, 0.9952], ["Si", 0.8953, 0.4588, 0.7847], ["O", 0.7956, 0.7174, 0.9045], ["Si", 0.9154, 0.0834, 0.7195], ["Si", 0.6385, 0.2573, 0.5261], ["O", 0.5375, 0.9754, 0.4984], ["O", 0.5075, 0.2888, 0.5237], ["O", 0.0199, 0.4607, 0.6798]]}, "structure_after_r2scan": {"lattice_angstrom": [[12.012, 0.0, 0.0], [0.0, 12.012, 0.0], [0.0, 0.0, 33.278]], "sites_fractional": [["In", 0.9, 0.0158, 0.4934], ["In", 0.2425, 0.2947, 0.4407], ["In", 0.9612, 0.4988, 0.46], ["In", 0.2502, 0.7563, 0.4372], ["In", 0.5003, 0.9837, 0.4271], ["In", 0.7487, 0.2734, 0.443], ["In", 0.4763, 0.4958, 0.4484], ["In", 0.7269, 0.695, 0.4661], ["P", 0.0976, 0.3907, 0.4011], ["As", 0.3714, 0.1408, 0.4036], ["P", 0.1051, 0.8868, 0.4116], ["As", 0.3699, 0.6191, 0.3976], ["P", 0.6109, 0.3806, 0.4022], ["As", 0.8742, 0.1119, 0.4158], ["P", 0.6417, 0.8521, 0.4053], ["As", 0.867, 0.6336, 0.4088], ["In", 0.9981, 0.2384, 0.3636], ["In", 0.2362, 0.9954, 0.3636], ["In", 0.0077, 0.7542, 0.3631], ["In", 0.2344, 0.4926, 0.3579], ["In", 0.5054, 0.2489, 0.3574], ["In", 0.749, 0.9981, 0.3634], ["In", 0.5076, 0.7504, 0.359], ["In", 0.7469, 0.5049, 0.3614], ["P", 0.125, 0.125, 0.3158], ["As", 0.375, 0.375, 0.3158], ["P", 0.125, 0.625, 0.3158], ["As", 0.375, 0.875, 0.3158], ["P", 0.625, 0.125, 0.3158], ["As", 0.875, 0.375, 0.3158], ["P", 0.625, 0.625, 0.3158], ["As", 0.875, 0.875, 0.3158], ["In", 0.004, 0.0, 0.2707], ["In", 0.246, 0.25, 0.2707], ["In", 0.004, 0.5, 0.2707], ["In", 0.246, 0.75, 0.2707], ["In", 0.504, 0.0, 0.2707], ["In", 0.746, 0.25, 0.2707], ["In", 0.504, 0.5, 0.2707], ["In", 0.746, 0.75, 0.2707], ["P", 0.125, 0.375, 0.2256], ["As", 0.375, 0.125, 0.2256], ["P", 0.125, 0.875, 0.2256], ["As", 0.375, 0.625, 0.2256], ["P", 0.625, 0.375, 0.2256], ["As", 0.875, 0.125, 0.2256], ["P", 0.625, 0.875, 0.2256], ["As", 0.875, 0.625, 0.2256], ["In", 0.004, 0.25, 0.1805], ["In", 0.246, 0.0, 0.1805], ["In", 0.004, 0.75, 0.1805], ["In", 0.246, 0.5, 0.1805], ["In", 0.504, 0.25, 0.1805], ["In", 0.746, 0.0, 0.1805], ["In", 0.504, 0.75, 0.1805], ["In", 0.746, 0.5, 0.1805], ["P", 0.125, 0.125, 0.1354], ["As", 0.375, 0.375, 0.1354], ["P", 0.125, 0.625, 0.1354], ["As", 0.375, 0.875, 0.1354], ["P", 0.625, 0.125, 0.1354], ["As", 0.875, 0.375, 0.1354], ["P", 0.625, 0.625, 0.1354], ["As", 0.875, 0.875, 0.1354], ["In", 0.0046, 0.0013, 0.0906], ["In", 0.2515, 0.245, 0.0914], ["In", 0.004, 0.5006, 0.089], ["In", 0.2357, 0.7582, 0.0922], ["In", 0.4994, 0.0058, 0.0914], ["In", 0.7473, 0.2506, 0.0912], ["In", 0.5135, 0.4947, 0.0889], ["In", 0.7544, 0.7378, 0.0918], ["P", 0.1274, 0.3665, 0.0466], ["As", 0.3847, 0.1345, 0.0428], ["P", 0.1225, 0.8814, 0.0414], ["As", 0.375, 0.6359, 0.0545], ["P", 0.6391, 0.3695, 0.042], ["As", 0.8806, 0.1328, 0.0456], ["P", 0.6305, 0.8731, 0.0544], ["As", 0.8749, 0.622, 0.0399], ["In", 0.0032, 0.2565, 0.9983], ["In", 0.2283, 0.0318, 0.0024], ["In", 0.9809, 0.7762, 0.9985], ["In", 0.2787, 0.4833, 0.0149], ["In", 0.5292, 0.24, 0.9933], ["In", 0.7507, 0.9914, 0.0118], ["In", 0.4935, 0.7696, 0.0118], ["In", 0.7556, 0.4871, 0.9921], ["O", 0.6683, 0.2138, 0.7749], ["O", 0.3702, 0.9902, 0.6366], ["Si", 0.3013, 0.2121, 0.6999], ["O", 0.3773, 0.4355, 0.6737], ["Si", 0.0917, 0.6812, 0.8365], ["O", 0.9362, 0.0633, 0.92], ["Si", 0.4405, 0.1056, 0.6318], ["N", 0.1713, 0.0728, 0.6123], ["O", 0.0418, 0.622, 0.7284], ["N", 0.536, 0.3134, 0.9333], ["O", 0.5846, 0.5702, 0.6988], ["O", 0.7362, 0.9606, 0.4875], ["O", 0.3496, 0.474, 0.8214], ["Si", 0.9483, 0.8309, 0.5649], ["O", 0.0343, 0.0898, 0.7192], ["O", 0.0515, 0.7448, 0.5762], ["O", 0.8687, 0.3922, 0.5517], ["N", 0.4967, 0.0319, 0.9106], ["Si", 0.2322, 0.4753, 0.8428], ["O", 0.8437, 0.77, 0.5862], ["O", 0.1964, 0.2372, 0.6696], ["O", 0.8785, 0.5696, 0.6237], ["Si", 0.0615, 0.4905, 0.7201], ["O", 0.1156, 0.5556, 0.4757], ["Si", 0.4605, 0.1042, 0.8662], ["O", 0.3732, 0.8785, 0.4555], ["O", 0.9955, 0.4198, 0.7548], ["Si", 0.6755, 0.8064, 0.8966], ["O", 0.882, 0.5099, 0.9023], ["O", 0.1576, 0.3167, 0.5988], ["O", 0.4823, 0.5521, 0.6139], ["Si", 0.2096, 0.1262, 0.5087], ["O", 0.6273, 0.0716, 0.9778], ["Si", 0.6242, 0.6776, 0.8241], ["O", 0.3362, 0.1589, 0.8659], ["Si", 0.1821, 0.0191, 0.8059], ["Si", 0.6167, 0.543, 0.6089], ["O", 0.2588, 0.5199, 0.6184], ["Si", 0.757, 0.1307, 0.795], ["O", 0.4975, 0.7427, 0.7314], ["Si", 0.7648, 0.4692, 0.5317], ["O", 0.167, 0.765, 0.8646], ["Si", 0.1038, 0.008, 0.5735], ["O", 0.9819, 0.6663, 0.8649], ["O", 0.5743, 0.8972, 0.775], ["O", 0.6626, 0.7404, 0.5218], ["Si", 0.884, 0.4695, 0.657], ["Si", 0.661, 0.4632, 0.6878], ["O", 0.9837, 0.9533, 0.5851], ["O", 0.0466, 0.7398, 0.7963], ["O", 0.7143, 0.3442, 0.8734], ["O", 0.5859, 0.73, 0.9211], ["N", 0.6311, 0.8136, 0.848], ["Si", 0.9467, 0.4025, 0.9216], ["O", 0.6966, 0.8282, 0.7141], ["O", 0.3282, 0.8682, 0.9055], ["Si", 0.3574, 0.7035, 0.5381], ["Si", 0.6695, 0.1187, 0.5973], ["O", 0.5747, 0.089, 0.6304], ["N", 0.7188, 0.934, 0.9173], ["Si", 0.2125, 0.2098, 0.8567], ["O", 0.828, 0.5539, 0.5011], ["O", 0.8971, 0.4056, 0.8283], ["Si", 0.4606, 0.5045, 0.7941], ["O", 0.2046, 0.8427, 0.6273], ["O", 0.8437, 0.0825, 0.762], ["N", 0.718, 0.3419, 0.5063], ["O", 0.3843, 0.8328, 0.5322], ["O", 0.0803, 0.4121, 0.9258], ["O", 0.2275, 0.9634, 0.8457], ["O", 0.1426, 0.5613, 0.8216], ["N", 0.4008, 0.5358, 0.7464], ["O", 0.5807, 0.6328, 0.9918], ["Si", 0.1542, 0.0287, 0.7262], ["Si", 0.6482, 0.3477, 0.7642], ["O", 0.7747, 0.4013, 0.7669], ["N", 0.6887, 0.5303, 0.9354], ["O", 0.9235, 0.8658, 0.8941], ["Si", 0.4656, 0.6233, 0.7131], ["O", 0.3619, 0.3701, 0.5797], ["O", 0.6347, 0.1488, 0.4979], ["O", 0.4125, 0.1591, 0.5873], ["O", 0.7924, 0.4995, 0.6916], ["N", 0.5955, 0.5754, 0.4789], ["O", 0.4633, 0.5376, 0.9314], ["N", 0.6576, 0.5256, 0.559], ["Si", 0.8371, 0.3086, 0.8544], ["O", 0.4693, 0.6379, 0.5453], ["O", 0.9885, 0.703, 0.9439], ["O", 0.9172, 0.3323, 0.4746], ["O", 0.8551, 0.1776, 0.6904], ["Si", 0.9675, 0.6837, 0.7621], ["O", 0.7892, 0.1391, 0.6174], ["Si", 0.864, 0.9495, 0.9256], ["O", 0.3047, 0.0299, 0.507], ["O", 0.2288, 0.5366, 0.8865], ["Si", 0.3253, 0.4402, 0.7196], ["Si", 0.3895, 0.93, 0.5004], ["O", 0.6995, 0.5911, 0.8525], ["O", 0.6891, 0.1579, 0.9118], ["O", 0.4048, 0.1809, 0.67], ["O", 0.6408, 0.2339, 0.5735], ["O", 0.3829, 0.6446, 0.6742], ["O", 0.1236, 0.9491, 0.9139], ["Si", 0.0743, 0.0754, 0.9223], ["O", 0.9005, 0.3781, 0.9677], ["Si", 0.8609, 0.2937, 0.5176], ["O", 0.1999, 0.476, 0.5435], ["O", 0.093, 0.1207, 0.9691], ["O", 0.4436, 0.8877, 0.973], ["O", 0.8526, 0.348, 0.6389], ["Si", 0.6434, 0.0184, 0.5138], ["O", 0.8465, 0.7572, 0.6641], ["O", 0.8678, 0.958, 0.697], ["O", 0.5032, 0.6231, 0.8172], ["Si", 0.5983, 0.9379, 0.8199], ["Si", 0.5938, 0.6249, 0.5264], ["Si", 0.8282, 0.8311, 0.7039], ["Si", 0.6185, 0.2658, 0.8946], ["Si", 0.6289, 0.0466, 0.929], ["O", 0.8898, 0.5896, 0.7838], ["O", 0.1868, 0.9635, 0.6856], ["N", 0.1512, 0.95, 0.7671], ["Si", 0.4326, 0.4074, 0.943], ["O", 0.2583, 0.1166, 0.7297], ["Si", 0.5741, 0.6079, 0.9444], ["Si", 0.2265, 0.5226, 0.4988], ["O", 0.936, 0.8613, 0.5177], ["O", 0.3114, 0.4363, 0.4747], ["O", 0.1982, 0.3429, 0.8496], ["N", 0.5569, 0.4102, 0.7922], ["O", 0.8723, 0.1644, 0.5256], ["Si", 0.8123, 0.6896, 0.624], ["O", 0.3057, 0.0474, 0.9497], ["O", 0.3048, 0.379, 0.9282], ["Si", 0.3754, 0.5403, 0.6429], ["Si", 0.7609, 0.5672, 0.8951], ["O", 0.2678, 0.6998, 0.5735], ["Si", 0.9342, 0.7339, 0.9021], ["O", 0.5424, 0.2095, 0.8598], ["O", 0.8739, 0.9099, 0.9734], ["O", 0.2072, 0.5518, 0.9658], ["O", 0.0991, 0.0892, 0.5343], ["O", 0.6471, 0.4415, 0.6392], ["O", 0.6293, 0.3566, 0.7145], ["Si", 0.3869, 0.2576, 0.5557], ["Si", 0.3945, 0.955, 0.9356], ["O", 0.68, 0.6584, 0.6226], ["Si", 0.2097, 0.8815, 0.8834], ["O", 0.3347, 0.3098, 0.731], ["O", 0.663, 0.0221, 0.5621], ["O", 0.1927, 0.4671, 0.7194], ["O", 0.1795, 0.9043, 0.5562], ["O", 0.2768, 0.2287, 0.5294], ["Si", 0.8729, 0.2162, 0.6443], ["Si", 0.2378, 0.4207, 0.5863], ["O", 0.1269, 0.1653, 0.8916], ["Si", 0.1328, 0.2079, 0.6281], ["O", 0.9179, 0.2967, 0.8937], ["O", 0.896, 0.781, 0.7416], ["O", 0.4863, 0.0078, 0.8329], ["O", 0.162, 0.1641, 0.4666], ["Si", 0.6125, 0.7907, 0.7489], ["Si", 0.1752, 0.7921, 0.5841], ["Si", 0.2033, 0.4724, 0.9275], ["O", 0.7012, 0.0254, 0.8191], ["O", 0.2942, 0.647, 0.4988], ["O", 0.6739, 0.7034, 0.7796], ["O", 0.1718, 0.15, 0.8149], ["O", 0.9998, 0.195, 0.6304], ["Si", 0.2364, 0.9684, 0.6415], ["O", 0.8293, 0.1945, 0.8297], ["O", 0.4179, 0.3961, 0.9922], ["Si", 0.8878, 0.4539, 0.7825], ["O", 0.7919, 0.7111, 0.9024], ["Si", 0.9007, 0.0759, 0.7179], ["Si", 0.6176, 0.2582, 0.5266], ["O", 0.5182, 0.976, 0.4989], ["O", 0.4861, 0.2874, 0.5236], ["O", 0.0074, 0.4612, 0.6765]]}, "definitions": "The barrier for holes is the channel's valence edge less the insulator's, and that for electrons is the insulator's conduction edge less the channel's. By our own rule, the glass's valence edge passes over one filled level for every 20 anions, which in oxides usually puts it 0.2 to 0.7 eV under the highest, and with nitrogen can put it further. Its conduction edge passes over up to as many empty levels that are spread over fewer than ten atoms.", "run_times": ["r²SCAN and HSE06 on the channel's crystal in our DFT code (8 atoms): 118 s on 16 vCPUs (AMD EPYC).", "melt, quench and vibrations of the glass with PET-MAD, 6 runs (119 atoms): 1,652 to 2,579 s each on 4 vCPUs (AMD EPYC).", "r²SCAN relaxation of the glass in our DFT code, 6 runs (119 atoms): 101 to 241 s each on 16 vCPUs (AMD EPYC, Intel Xeon).", "levels of the glass in our DFT code, once with HSE06 and twice with dielectric-dependent PBE0, 6 runs (119 atoms): 208 to 285 s each on 16 vCPUs (AMD EPYC).", "melt and quench of the insulator on the channel with PET-MAD, 10 runs (268 atoms): 593 to 1,641 s each on 16 vCPUs (AMD EPYC, Intel Xeon).", "r²SCAN relaxation of the stack in our DFT code, 10 runs (268 atoms): 239 to 517 s each on 16 vCPUs (AMD EPYC, Intel Xeon)."]}